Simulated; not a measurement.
{"series": "Wet etching by water, with 3 further water molecules: M(NH₂)₂(NH₃)–NHM(NH₂)₂(NH₃)", "what_changes": "the element M", "about": "These values are gathered from the members' own records, and the series may have further members that aren't given here. A pair of members is compared in the methods that have both. The methods disagree on it if two put it in opposite orders, each by more than any stated margin, and it's otherwise too close to tell if one is within that margin. Signs are counted likewise. A percentage is null where the mean size is within the margin. Agreement between methods doesn't show that they're right.", "quantities": [{"quantity": "the free-energy barrier at 25 °C, in kJ/mol, as the largest rise from the separate reactants, their complex or an intermediate", "methods_and_checks": ["Each cluster is a free molecule, whose name gives the bond that breaks after a dash, or as atoms 1 and 2 of its SMILES, and one step's rate isn't a film's etch rate. The functionals' values are def2-TZVPD single points by PySCF 2.15.1, in SMD water unless another continuum is named, on B3LYP-D4's structures, which a learned potential proposed, and with B3LYP-D4's vibrations. Any CCSD(T) is Psi4 1.11's DLPNO, with MP2's correction to the basis limit and ωB97M-V's solvation. The separate reactants are the cluster alone, and the etchant with its waters, each at 1 mol/L but for water, which is pure. Every method's barrier is along the path whose top is the lowest found by ωB97M-V, though it may start from a minimum beside that path, and every method's highest free energy is on that same path, which needn't be the lowest by the other methods. These calculations missed their check against measurements. ωB97M-V's barriers are 13 kJ/mol (17%) off on average for molecules in water, and order 49 of 53 clearly different pairs rightly, but its differences are about as far off as the measured ones are large. Against films' etch rates it's 27 kJ/mol (30%) off for Si, Ge and their compounds, and 44 (54%) too low for metals' oxides. It orders only 24 of 35 clear pairs of films rightly, and wrongly makes nitride faster than silica in dilute HF, and Ge slower than Si in H₂O₂.", "A metal starts with at most four neighbours here, fewer than it has in many solids, and so may react far more easily than its film. Its levels include its uptake of water, which is taken to be fast, so they aren't like for like with a nonmetal's. It can take up only the case's own few waters, which it shares with any second metal, so it may still have too few."], "members": [{"member": "Al(NH₂)₂(NH₃)–NHAl(NH₂)₂(NH₃)", "note": "Hydrolysis. The cluster's form has NH₂(Al) and NH₂(Al)(Al) in place of the named form's NH(Al)(Al) and NH₃(Al), since none was found that is clearly lower by ωB97M-V.", "ωB97M-V": 33.1, "PBE0-D3(BJ)": 32.4, "r²SCAN-D4": 33.5, "LC-ωPBE-D3(BJ)": 35.5, "ωB97M-V in C-PCM": 31.5}, {"member": "In(NH₂)₂(NH₃)–NHIn(NH₂)₂(NH₃)", "note": "Hydrolysis. The cluster's form has NH₂(In) and NH₂(In)(In) in place of the named form's NH(In)(In) and NH₃(In), since none was found that is clearly lower by ωB97M-V.", "ωB97M-V": 42.7, "PBE0-D3(BJ)": 40.2, "r²SCAN-D4": 42.2, "LC-ωPBE-D3(BJ)": 43.6, "ωB97M-V in C-PCM": 40.1}], "agreement": {"margin": 4.0, "all methods": {"on_each_member's_sign": {"agree": 2, "disagree": 0}, "on_each_pair's_order": {"agree": 1, "disagree": 0}}, "PBE0-D3(BJ) against ωB97M-V": {"on_each_member's_sign": {"agree": 2, "disagree": 0}, "on_each_pair's_order": {"agree": 1, "disagree": 0}, "mean_difference": -1.6, "mean_absolute_difference_as_percent_of_the_mean_size": 4.2, "mean_absolute_difference_in_changes_between_members_as_percent_of_their_mean_size": 18.7}, "r²SCAN-D4 against ωB97M-V": {"on_each_member's_sign": {"agree": 2, "disagree": 0}, "on_each_pair's_order": {"agree": 1, "disagree": 0}, "mean_difference": -0.05, "mean_absolute_difference_as_percent_of_the_mean_size": 1.2, "mean_absolute_difference_in_changes_between_members_as_percent_of_their_mean_size": 9.4}, "LC-ωPBE-D3(BJ) against ωB97M-V": {"on_each_member's_sign": {"agree": 2, "disagree": 0}, "on_each_pair's_order": {"agree": 1, "disagree": 0}, "mean_difference": 1.65, "mean_absolute_difference_as_percent_of_the_mean_size": 4.4, "mean_absolute_difference_in_changes_between_members_as_percent_of_their_mean_size": 15.6}, "ωB97M-V in C-PCM against ωB97M-V": {"on_each_member's_sign": {"agree": 2, "disagree": 0}, "on_each_pair's_order": {"agree": 1, "disagree": 0}, "mean_difference": -2.1, "mean_absolute_difference_as_percent_of_the_mean_size": 5.5, "mean_absolute_difference_in_changes_between_members_as_percent_of_their_mean_size": 10.4}}}, {"quantity": "the path's highest free energy above the separate reactants at 25 °C, in kJ/mol", "methods_and_checks": ["Each cluster is a free molecule, whose name gives the bond that breaks after a dash, or as atoms 1 and 2 of its SMILES, and one step's rate isn't a film's etch rate. The functionals' values are def2-TZVPD single points by PySCF 2.15.1, in SMD water unless another continuum is named, on B3LYP-D4's structures, which a learned potential proposed, and with B3LYP-D4's vibrations. Any CCSD(T) is Psi4 1.11's DLPNO, with MP2's correction to the basis limit and ωB97M-V's solvation. The separate reactants are the cluster alone, and the etchant with its waters, each at 1 mol/L but for water, which is pure. Every method's barrier is along the path whose top is the lowest found by ωB97M-V, though it may start from a minimum beside that path, and every method's highest free energy is on that same path, which needn't be the lowest by the other methods. These calculations missed their check against measurements. ωB97M-V's barriers are 13 kJ/mol (17%) off on average for molecules in water, and order 49 of 53 clearly different pairs rightly, but its differences are about as far off as the measured ones are large. Against films' etch rates it's 27 kJ/mol (30%) off for Si, Ge and their compounds, and 44 (54%) too low for metals' oxides. It orders only 24 of 35 clear pairs of films rightly, and wrongly makes nitride faster than silica in dilute HF, and Ge slower than Si in H₂O₂.", "A metal starts with at most four neighbours here, fewer than it has in many solids, and so may react far more easily than its film. Its levels include its uptake of water, which is taken to be fast, so they aren't like for like with a nonmetal's. It can take up only the case's own few waters, which it shares with any second metal, so it may still have too few."], "members": [{"member": "Al(NH₂)₂(NH₃)–NHAl(NH₂)₂(NH₃)", "ωB97M-V": -172.1, "PBE0-D3(BJ)": -153.8, "r²SCAN-D4": -176.6, "LC-ωPBE-D3(BJ)": -171.4, "ωB97M-V in C-PCM": -138.0}, {"member": "In(NH₂)₂(NH₃)–NHIn(NH₂)₂(NH₃)", "ωB97M-V": -153.9, "PBE0-D3(BJ)": -135.1, "r²SCAN-D4": -169.7, "LC-ωPBE-D3(BJ)": -155.5, "ωB97M-V in C-PCM": -124.4}], "agreement": {"margin": 4.0, "all methods": {"on_each_member's_sign": {"agree": 2, "disagree": 0}, "on_each_pair's_order": {"agree": 1, "disagree": 0}}, "PBE0-D3(BJ) against ωB97M-V": {"on_each_member's_sign": {"agree": 2, "disagree": 0}, "on_each_pair's_order": {"agree": 1, "disagree": 0}, "mean_difference": 18.5, "mean_absolute_difference_as_percent_of_the_mean_size": 11.4, "mean_absolute_difference_in_changes_between_members_as_percent_of_their_mean_size": 2.7}, "r²SCAN-D4 against ωB97M-V": {"on_each_member's_sign": {"agree": 2, "disagree": 0}, "on_each_pair's_order": {"agree": 1, "disagree": 0}, "mean_difference": -10.1, "mean_absolute_difference_as_percent_of_the_mean_size": 6.2, "mean_absolute_difference_in_changes_between_members_as_percent_of_their_mean_size": 62.1}, "LC-ωPBE-D3(BJ) against ωB97M-V": {"on_each_member's_sign": {"agree": 2, "disagree": 0}, "on_each_pair's_order": {"agree": 1, "disagree": 0}, "mean_difference": -0.45, "mean_absolute_difference_as_percent_of_the_mean_size": 0.7, "mean_absolute_difference_in_changes_between_members_as_percent_of_their_mean_size": 12.6}, "ωB97M-V in C-PCM against ωB97M-V": {"on_each_member's_sign": {"agree": 2, "disagree": 0}, "on_each_pair's_order": {"agree": 1, "disagree": 0}, "mean_difference": 31.8, "mean_absolute_difference_as_percent_of_the_mean_size": 19.5, "mean_absolute_difference_in_changes_between_members_as_percent_of_their_mean_size": 25.3}}}, {"quantity": "the free energy of the whole reaction with the neutral reagent, between separate molecules with no explicit water at 25 °C, in kJ/mol", "methods_and_checks": ["Each cluster is a free molecule, whose name gives the bond that breaks after a dash, or as atoms 1 and 2 of its SMILES, and one step's rate isn't a film's etch rate. The functionals' values are def2-TZVPD single points by PySCF 2.15.1, in SMD water unless another continuum is named, on B3LYP-D4's structures, which a learned potential proposed, and with B3LYP-D4's vibrations. Any CCSD(T) is Psi4 1.11's DLPNO, with MP2's correction to the basis limit and ωB97M-V's solvation. The separate reactants are the cluster alone, and the etchant with its waters, each at 1 mol/L but for water, which is pure.", "Against eight measured equilibria, ωB97M-V's net reactions are 28 kJ/mol (109%) too favourable for the four in which HF replaces a borate's OH, and 6 (47%) off on average for the rest."], "members": [{"member": "Al(NH₂)₂(NH₃)–NHAl(NH₂)₂(NH₃)", "note": "The form of [NH2][Al]([NH2])(<-[NH3])[NH][Al]([NH2])([NH2])<-[NH3] that is used has NH₂(Al) and NH₂(Al)(Al) in place of the named form's NH(Al)(Al) and NH₃(Al), since none was found that is clearly lower by ωB97M-V.", "ωB97M-V": -51.1, "PBE0-D3(BJ)": -41.9, "r²SCAN-D4": -48.8, "LC-ωPBE-D3(BJ)": -45.2, "CCSD(T)": -53.3, "ωB97M-V in C-PCM": -51.4}, {"member": "In(NH₂)₂(NH₃)–NHIn(NH₂)₂(NH₃)", "note": "The form of [NH2][In]([NH2])(<-[NH3])[NH][In]([NH2])([NH2])<-[NH3] that is used has NH₂(In) and NH₂(In)(In) in place of the named form's NH(In)(In) and NH₃(In), since none was found that is clearly lower by ωB97M-V.", "ωB97M-V": -23.9, "PBE0-D3(BJ)": -16.5, "r²SCAN-D4": -24.8, "LC-ωPBE-D3(BJ)": -19.7, "CCSD(T)": -22.0, "ωB97M-V in C-PCM": -21.2}], "agreement": {"margin": 4.0, "all methods": {"on_each_member's_sign": {"agree": 2, "disagree": 0}, "on_each_pair's_order": {"agree": 1, "disagree": 0}}, "PBE0-D3(BJ) against ωB97M-V": {"on_each_member's_sign": {"agree": 2, "disagree": 0}, "on_each_pair's_order": {"agree": 1, "disagree": 0}, "mean_difference": 8.3, "mean_absolute_difference_as_percent_of_the_mean_size": 22.1, "mean_absolute_difference_in_changes_between_members_as_percent_of_their_mean_size": 6.6}, "r²SCAN-D4 against ωB97M-V": {"on_each_member's_sign": {"agree": 2, "disagree": 0}, "on_each_pair's_order": {"agree": 1, "disagree": 0}, "mean_difference": 0.7, "mean_absolute_difference_as_percent_of_the_mean_size": 4.3, "mean_absolute_difference_in_changes_between_members_as_percent_of_their_mean_size": 11.8}, "LC-ωPBE-D3(BJ) against ωB97M-V": {"on_each_member's_sign": {"agree": 2, "disagree": 0}, "on_each_pair's_order": {"agree": 1, "disagree": 0}, "mean_difference": 5.05, "mean_absolute_difference_as_percent_of_the_mean_size": 13.5, "mean_absolute_difference_in_changes_between_members_as_percent_of_their_mean_size": 6.2}, "CCSD(T) against ωB97M-V": {"on_each_member's_sign": {"agree": 2, "disagree": 0}, "on_each_pair's_order": {"agree": 1, "disagree": 0}, "mean_difference": -0.15, "mean_absolute_difference_as_percent_of_the_mean_size": 5.5, "mean_absolute_difference_in_changes_between_members_as_percent_of_their_mean_size": 15.1}, "ωB97M-V in C-PCM against ωB97M-V": {"on_each_member's_sign": {"agree": 2, "disagree": 0}, "on_each_pair's_order": {"agree": 1, "disagree": 0}, "mean_difference": 1.2, "mean_absolute_difference_as_percent_of_the_mean_size": 4.0, "mean_absolute_difference_in_changes_between_members_as_percent_of_their_mean_size": 11.0}}}]}